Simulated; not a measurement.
{"formula": "CoGa(BO3)2", "space_group": "R-3", "property": "phonon spectrum", "method": {"name": "harmonic phonons by finite displacements in r²SCAN+U", "program": "The DFT code for the forces and phonopy 4.13 for the interpolation, with our own scripts for the force constants and sums", "known_error": "In our tests of r²SCAN on insulators without moments, the highest optical frequency at Γ, without any longitudinal shift, was typically 1.3% from the measured one (91 crystals) and the entropy at 298 K 1.2% (62), with nine in ten within about 6 and 4%, but one soft polar mode was 30% too low."}, "notes": ["The force constants are from frozen waves at 8 distinct wavevectors, on a superlattice that is at least 9 Å across.", "Its magnetic state has less symmetry than its space group, as has any distortion that comes with it, which can split modes, and where it makes two kinds of one named point, the softer is listed.", "The LO–TO splitting is from Born charges and ε∞ found by perturbation theory with r²SCAN+U.", "The optical frequencies at Γ are without the shift of the longitudinal modes.", "On a superlattice under 10 Å across the displacements may be off by 5% or more, since it has few of the long waves on which they rest.", "The sums over the modes are given whether or not the crystal survives to each temperature, and leave out anharmonicity and thermal expansion.", "An instability between the calculated wavevectors could be missed, as could a weak one to a uniform strain.", "The Debye temperature is that of a Debye spectrum with the same mean frequency, and can lie far from the usual one, which rests on the sound waves.", "The dispersion's lines are in the reciprocal axes of the conventional cell, and run from Γ up to the wave that doubles the primitive cell. A point with * is interpolated, which is least sure for the lowest branches, and can make a real mode imaginary. At ζ = 0 the longitudinal modes have their shift for that direction. On a superlattice under 10 Å across, a low mode with * can be off by half or more, as one was in our test of HfVGe.", "Wavevectors q are in the reciprocal axes of the conventional cell.", "The remaining notes are on the crystal's structure and ground state.", "In a compound of low-spin Fe, Co or Ni without moments, the gap in r²SCAN+U can be too wide as well as too narrow."], "structure": {"cell": {"a": 4.515, "c": 13.955}, "sites": [["Co", "3a", 0, 0, 0], ["Ga", "3b", 0, 0, 0.5], ["B", "6c", 0, 0, 0.2535], ["O", "18f", 0.0064, 0.3076, 0.7482]], "relaxed_in": "r²SCAN+U (U = 2.3 eV on Co)", "starting_structure": "a calculated one from the Alexandria database"}, "values": {"has_imaginary_modes": false, "highest_frequency_cm-1": 1391, "optical_frequencies_at_gamma_cm-1": [246, 246, 265, 309, 309, 316, 316, 374, 417, 454, 454, 479, 480, 480, 527, 684, 684, 707, 708, 708, 745, 934, 961, 1246, 1246, 1272, 1272], "highest_longitudinal_frequency_at_gamma_cm-1": 1391, "frequencies_at_zone_boundary_cm-1": {"q = (0, 0, 3/2)": [159, 159, 165, 165, 239, 258, 308, 308, 356, 356, 376, 404, 434, 434, 489, 489, 501, 506, 688, 688, 704, 704, 777, 783, 944, 952, 1249, 1249, 1269, 1269], "q = (0, 1/2, 1)": [176, 188, 191, 245, 260, 271, 305, 332, 351, 355, 402, 410, 419, 436, 441, 470, 470, 508, 661, 675, 705, 709, 721, 737, 952, 959, 1268, 1271, 1286, 1357], "q = (1/2, 0, 1/2)": [182, 189, 201, 224, 240, 263, 303, 327, 357, 370, 371, 392, 440, 442, 453, 467, 487, 487, 666, 678, 696, 723, 724, 725, 950, 959, 1260, 1286, 1309, 1346]}, "dispersion_cm-1": {"(ζ, 0, 0)": {"ζ = 0": [0, 0, 0, 246, 265, 269, 309, 310, 316, 316, 374, 417, 454, 454, 479, 480, 524, 527, 684, 684, 707, 708, 727, 745, 934, 961, 1246, 1272, 1272, 1391], "ζ = 3/4*": [138, 152, 206, 235, 249, 274, 291, 330, 341, 354, 372, 400, 434, 456, 467, 472, 496, 500, 671, 686, 694, 709, 744, 751, 947, 954, 1264, 1268, 1298, 1309], "ζ = 3/2": [176, 188, 191, 245, 260, 271, 305, 332, 351, 355, 402, 410, 419, 436, 441, 470, 470, 508, 661, 675, 705, 709, 721, 737, 952, 959, 1268, 1271, 1286, 1357]}, "(ζ, ζ, 0)": {"ζ = 0": [0, 0, 0, 246, 265, 269, 309, 310, 316, 316, 374, 417, 454, 454, 479, 480, 524, 527, 684, 684, 707, 708, 727, 745, 934, 961, 1246, 1272, 1272, 1391], "ζ = 1/3*": [185, 190, 193, 222, 267, 285, 300, 307, 355, 377, 380, 395, 423, 433, 452, 468, 487, 491, 665, 686, 690, 711, 724, 727, 957, 957, 1265, 1279, 1324, 1331], "ζ = 1/2": [176, 188, 191, 245, 260, 271, 305, 332, 351, 355, 402, 410, 419, 436, 441, 470, 470, 508, 661, 675, 705, 709, 721, 737, 952, 959, 1268, 1271, 1286, 1357]}, "(0, 0, ζ)": {"ζ = 0": [0, 0, 0, 246, 246, 309, 309, 316, 316, 327, 387, 417, 454, 454, 480, 480, 490, 527, 684, 684, 708, 708, 745, 807, 934, 961, 1246, 1246, 1272, 1272], "ζ = 3/4*": [84, 84, 138, 224, 224, 301, 301, 310, 342, 342, 382, 410, 444, 444, 485, 485, 492, 520, 686, 686, 707, 707, 757, 800, 938, 958, 1247, 1247, 1271, 1271], "ζ = 3/2": [159, 159, 165, 165, 239, 258, 308, 308, 356, 356, 376, 404, 434, 434, 489, 489, 501, 506, 688, 688, 704, 704, 777, 783, 944, 952, 1249, 1249, 1269, 1269]}}, "density_of_states": {"bin_width_cm-1": 100, "percent_of_modes": [1, 8, 13, 17, 19, 2, 9, 11, 0, 7, 0, 0, 9, 4]}, "mean_frequency_cm-1": 583, "mean_frequency_by_element_cm-1": {"Co": 343, "Ga": 228, "B": 903, "O": 575}, "debye_temperature_of_the_mean_frequency_K": 1118, "widest_gap_cm-1": 284, "branch_groups": [{"branches": 18, "range_cm-1": [0, 529], "kinetic_energy_percent": {"O": 58, "Ga": 16, "Co": 16}}, {"branches": 6, "range_cm-1": [658, 807], "kinetic_energy_percent": {"O": 75, "B": 23}}, {"branches": 2, "range_cm-1": [934, 961], "kinetic_energy_percent": {"O": 99}}, {"branches": 4, "range_cm-1": [1245, 1391], "kinetic_energy_percent": {"B": 72, "O": 27}}], "zero_point_energy_meV_per_atom": 108.3, "vibrational_free_energy_meV_per_atom": {"50 K": 108, "100 K": 108, "200 K": 104, "298 K": 95, "600 K": 40, "1000 K": -82}, "vibrational_entropy_J_per_K_mol_atoms": {"50 K": 0.2, "100 K": 1.5, "200 K": 6.1, "298 K": 11.0, "600 K": 23.5, "1000 K": 34.8}, "isochoric_heat_capacity_J_per_K_mol_atoms": {"50 K": 0.7, "100 K": 3.6, "200 K": 10.2, "298 K": 14.5, "600 K": 20.7, "1000 K": 23.2}, "isochoric_specific_heat_at_298_K_J_per_g_K": 0.589, "mean_on_site_force_constant_N_per_m": {"Co": 477, "Ga": 254, "B": 621, "O": 387}, "rms_displacement_along_one_axis_at_298_K_Å": {"Co": 0.047, "Ga": 0.056, "B": 0.06, "O": 0.062}, "rms_displacement_along_one_axis_at_0_K_Å": {"Co": 0.032, "Ga": 0.035, "B": 0.049, "O": 0.049}, "rms_displacement_by_axis_at_298_K_Å": {"Co": {"c": 0.05, "perpendicular to c": 0.045}, "Ga": {"c": 0.058, "perpendicular to c": 0.055}, "B": {"c": 0.067, "perpendicular to c": 0.055}, "O": {"c": 0.07, "perpendicular to c": 0.057}}}, "ground_state": {"method": "r²SCAN+U", "program": "dft", "energy_above_hull_meV_per_atom": 29, "magnetic_order": "none"}, "notes_on_the_results": {"notes": ["The zone's boundary is listed only where a wave doubles the cell. The softest mode there has 46% of its kinetic energy on O, 44% on Co and 10% on B, and moves the atoms mostly perpendicular to c. Co moves furthest.", "The remaining notes are on the crystal's structure and ground state.", "The crystal's relaxation began in space group P-1 with 10 atoms in the primitive cell, and ended within 0.03 Å of the higher symmetry of space group R-3."]}, "run_times": {"this_property": ["r²SCAN+U single point, 37 runs (10 atoms, 6×6×6 k-mesh): 14 to 24 s each on 4 vCPUs, summing to 14 min.", "r²SCAN+U single point, 116 runs (20 atoms, 108 k-points): 6 to 34 s each on 16 vCPUs, summing to 19 min.", "r²SCAN+U DFPT permittivity and Born charges with their ground state (10 atoms, 180 k-points, further k-points of its own for the field's response): 26 s on 16 vCPUs (AMD EPYC).", "phonopy, phonon spectrum and thermal properties from given force constants (10 atoms): 7 s on 4 vCPUs (Intel Xeon).", "phonopy, phonon density of states from given force constants (10 atoms): 3 s on 4 vCPUs (Intel Xeon).", "phonopy, phonon dispersion from given force constants (10 atoms): 1 s on 4 vCPUs (Intel Xeon).", "Together these used 6.2 vCPU-hours."]}}